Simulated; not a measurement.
{"what": "Modifying a surface, as before an etch: added HF, on α-quartz SiO₂(10-10) with 7.6 vicinal silanols per nm²", "coverage": "1 HF molecule in the cell, which is 0.8 per nm², or 1/5 for each (1×1) cell of the unreconstructed face", "series": "The coverage changes, through 1, 2, 4, 6 and 8 in the cell.", "method": "Plane-wave PAW DFT in our DFT code, with a smooth cutoff centred on 570 eV, a Γ-centred 2×2 mesh, a dipole correction, and Gaussian smearing of 0.02 eV, extrapolated to zero. Slabs and gases were relaxed in r²SCAN+rVV10. RPBE, rev-vdW-DF2 and HSE06 are single points on the r²SCAN+rVV10 structures and lattice, and of those only rev-vdW-DF2 has dispersion. The cell keeps the untreated lattice, so a modified layer can be strained. Energies have no zero-point, thermal or spin–orbit terms, and none is a barrier. Each slab's energy had a search for lower electronic states, spin-polarised ones included (a lighter one in HSE06). Each gas is the lowest of a few shapes, in each functional's own lowest spin, which needn't be the measured ground state.", "starting_surface": "H₂₀O₇₀Si₃₀, over 130.8 Å². The slab was cut from the bulk crystal, with six planes of Si. Its lowest layers are held at the bulk's places, and their cut bonds are capped with OH. Its top was annealed with the learned potential PET-MAD-S 1.6, and r²SCAN+rVV10 then chose among several forms.", "search": "Basin hopping with short anneals, on the learned potentials PET-MAD-XS and PET-MAD-S (1.6), which have no spin, tried 3,764 structures, with the added atoms on the surface, in its bonds and beneath it. The lowest structures with other added elements were also tried here, first on a learned potential. The surface's own atoms could move, but none was added or lost. A structure didn't count if a molecule had come off (but for a hydride that hydrogen bonds hold), if two like added atoms had bonded, if one lay among the held atoms, or if it stood over 6 Å above the starting top. DFT calculated 16 of them and relaxed 16, with PET-MAD-S choosing the optimiser's steps. The lowest in this cell needn't be the real surface's form, nor one that it can reach.", "known_errors": "This surface's values haven't been checked against measurements. On elemental metals, r²SCAN+rVV10 overbound 14 measured adatoms by a mean 12% of their bonds (0.41 eV), and RPBE erred by 5%. Against nine measured enthalpies of reactions among main-group gases, the bare electronic energies were off by a mean 2% (0.16 eV) in r²SCAN+rVV10, 8% in RPBE, 5% in rev-vdW-DF2 and 2% in HSE06. Against four of tungsten's fluorides, which also lack spin–orbit coupling, r²SCAN+rVV10 overbound by a mean 7% (0.9 eV). Removal energies haven't been checked against measurements, and aren't etch rates. They can jump by several eV between coverages, with how well the hole heals. Of about 1,600 whose remaining atoms another calculation also reached, a fifth were over 10% lower with the rest in its lowest known form. RPBE's removal energies can be far below the others'. In one test each on Si, TiN and HfO₂, relaxing the slabs in RPBE at its own volume raised them by 1, 5 and 19% (up to 0.65 eV), which closed under a fifth of that difference. A second search, twice as hard and from another seed, ended over 0.05 eV a cell above or below the first in 3 of 78 plain overlayers, and in 33 of 76 rebuilt layers. Those 33 differed by a median 3% of the mean reaction energy (0.04 eV), and four by over 10%. On the same structures and one k-point, VASP differed from our DFT code by a mean 0.7% in both 173 reaction energies (0.01 eV) and 100 removal energies (0.03 eV).", "lowest_structure_in_r²SCAN+rVV10": "The added atoms lie on the surface, and break none of its back bonds. Still whole: 0 of the 1 HF. Formed, and still on the surface: 1 H₂O.", "reaction_energies_eV (negative is downhill)": [{"reaction": "HF(g) → HF(surface, split or whole)", "mean_from_the_starting_surface": {"r²SCAN+rVV10": -0.85, "RPBE": -0.47, "rev-vdW-DF2": -0.73, "HSE06": -0.64}, "methods_on_its_sign": "they agree"}], "taking_off_an_atom": {"about": "The energy to take one atom of the surface into the gas, alone or with ligands from within 5 Å. PET-MAD-S ranked up to 12 unlike atoms that have enough within that reach, mostly with only their own and the nearest others, and DFT relaxed what the easiest of those left behind. That had no further search, so each value is an upper bound on its reaction's energy in this cell. A lone atom was taken from a modified site. Bonds and moves are net changes, since a like atom can drop into the hole. Only these products were tried.", "from_this_surface": [{"leaves_as": "H₂O(g)", "its_unpaired_electrons_in_r²SCAN+rVV10": 0, "energy_eV": {"r²SCAN+rVV10": 0.67, "RPBE": 0.25, "rev-vdW-DF2": 0.61, "HSE06": 0.47}, "methods_on_the_sign": "they agree", "its_ligands": "It had 2 of its 2 ligands already.", "atoms_tried": 12, "largest_move_of_the_rest_Å": 0.7}]}, "the_modified_layer": {"about": "All in r²SCAN+rVV10, as means over each group. For the surface's own atoms, two numbers are the values before and after the modification. Bonds are judged by distance. A back bond joins two of the starting surface's atoms, other than H and terminal groups, and counts as broken once it's 25% longer or another atom has gone into it. ICOHP (more negative for a stronger covalent bond, and not a bond energy) and the bond order ICOBI come from our DFT code's own, still provisional projection, and compare only between bonds of the same elements. Bader's charges are left out where their basins are in doubt. Löwdin's depend on the projection, and show only trends.", "added_atoms": [{"atoms": "1 F, bonded to 1 Si", "height_over_those_Å": 1.15, "Bader_charge_e": -0.88, "Löwdin_charge_e": -0.48, "F–Si": {"length_Å": 1.591, "ICOHP_eV": -8.77, "ICOBI": 0.64}}, {"atoms": "1 H, bonded to 1 O", "height_over_those_Å": 0.07, "Bader_charge_e": 0.59, "Löwdin_charge_e": 0.43, "H–O": {"length_Å": 0.962, "ICOHP_eV": -9.26, "ICOBI": 0.82}}], "lowest_and_highest_added_atom_over_the_starting_top_Å": [-0.51, 1.39], "mean_distance_to_the_nearest_like_added_atom_Å": {"F": 11.12, "H": 11.12}, "the_surface's_atoms": [{"atoms": "1 lifted O, bonded to 1 H of the added atoms", "rise_Å": 1.6, "Bader_charge_e": [-1.46, -1.19], "change_of_Löwdin_charge_e": 0.07}, {"atoms": "1 Si, bonded to 1 F of the added atoms", "rise_Å": -0.17, "Bader_charge_e": [3.36, 3.37], "change_of_Löwdin_charge_e": 0.06, "back_bonds_an_atom": {"before": 3.0, "kept": 3.0}, "kept_back_bonds": {"to": "O", "length_Å": [1.612, 1.602], "ICOHP_eV": [-9.12, -9.32], "ICOBI": [0.761, 0.783]}}], "broken_back_bonds_in_the_cell": 0, "held_by_hydrogen_bonds_alone": {"H₂O": 1}}, "levels_eV": {"about": "The edges are the highest filled and lowest empty levels on the mesh, from the vacuum over the top face. The whole slab's are often states of its untreated back, so the upper half's take only levels with a third or more of their weight above about the starting slab's middle, and can jump by 1 eV or more as a level crosses that share. They are a thin slab's, which may be surface states, and aren't the bulk's ionisation energy or electron affinity.", "edges": {"r²SCAN+rVV10": {"before": {"whole_slab": [-8.49, -2.05], "upper_half": [-8.49, -2.05]}, "after": {"whole_slab": [-8.35, -2.04], "upper_half": [-8.35, -1.56]}}, "HSE06": {"before": {"whole_slab": [-9.4, -1.85], "upper_half": [-9.4, -1.43]}, "after": {"whole_slab": [-9.28, -1.85], "upper_half": [-9.28, -1.43]}}}, "rise_of_the_vacuum_level_over_the_held_atoms'_potential": {"r²SCAN+rVV10": 0.0, "RPBE": 0.0, "rev-vdW-DF2": 0.0, "HSE06": 0.01}}, "other_structures": {"others_that_r²SCAN+rVV10_relaxed_to_within_0.01_to_0.2_eV_a_cell": 6, "some_with_other_sites_or_bonds (which needn't be the next lowest)": [{"r²SCAN+rVV10_energy_above_this_one_eV_a_cell": 0.18, "added_atoms": "1 F bonded to 1 H; 1 H bonded to 1 F. Broken bonds of the surface's own: 0."}, {"r²SCAN+rVV10_energy_above_this_one_eV_a_cell": 0.38, "added_atoms": "1 F bonded to 1 Si; 1 H bonded to 1 O. Broken bonds of the surface's own: 1."}]}, "structure": {"about": "Relaxed in r²SCAN+rVV10, in Cartesian Å, and without its 65 deepest atoms.", "cell": [[11.121, 0.0, 0.0], [0.937, 11.766, 0.0], [0.0, 0.0, 29.0]], "added": ["H 3.27 8.24 12.40", "F 11.70 8.70 10.50"], "others": ["O 3.34 7.29 12.34", "H 2.49 6.96 11.98", "H 4.41 6.68 11.33", "O 4.20 10.79 11.06", "H 3.79 11.68 11.06", "O 8.18 8.40 11.05", "H 9.81 2.34 11.03", "H 7.90 9.33 11.03", "O 10.24 1.45 11.03", "O 1.19 6.10 11.02", "H 1.23 1.59 11.01", "O 5.99 3.85 11.01", "H 11.62 6.77 10.99", "H 5.61 4.76 10.98", "H 6.47 11.12 10.98", "H 8.15 3.94 10.95", "O 2.16 1.53 10.74", "O 7.38 11.00 10.67", "O 9.07 3.89 10.65", "O 4.99 6.27 10.63", "O 2.44 4.08 9.97", "O 9.42 6.42 9.89", "O 6.80 1.74 9.84", "O 5.22 8.77 9.83", "O 0.95 11.15 9.82", "Si 5.77 2.96 9.68", "Si 10.07 0.59 9.67", "Si 4.19 9.99 9.65", "Si 8.38 7.65 9.65", "Si 1.41 5.26 9.64", "Si 2.70 2.53 9.57", "Si 7.03 0.19 9.48", "O 4.29 2.32 9.46", "Si 9.56 4.87 9.44", "O 9.55 11.70 9.40", "Si 5.44 7.22 9.40", "Si 1.18 9.63 9.36", "O 2.75 9.36 9.25", "O 11.13 4.60 9.16", "O 7.01 7.00 9.06", "O 9.00 8.65 8.53", "O 2.02 6.23 8.49", "O 4.69 10.98 8.48", "O 10.50 1.51 8.41", "O 6.16 3.84 8.38", "O 1.96 2.19 8.16", "O 8.73 4.58 8.10", "O 7.26 11.60 8.07", "O 4.59 6.90 8.06", "O 11.54 9.26 7.99", "Si 0.64 1.63 7.41", "Si 3.23 6.33 7.41", "Si 5.89 11.05 7.40", "Si 10.14 8.70 7.39", "Si 7.42 3.98 7.38"]}, "beyond_DFT": {"method": "The RPA is exact exchange and the random-phase approximation's correlation on PBEsol's orbitals, in our DFT code, as single points without spin on the r²SCAN+rVV10 structures, and rSE adds renormalised single excitations. The slabs have one shifted k-point, or 2×2 where that needed a large correction, and 10 Å or more of vacuum, and the response a cutoff of 200 eV, with our DFT code's own corrections for the mesh and that cutoff. A 2×2 mesh moved three such energies by at most 2%, and six with large corrections by 1 to 22% (about 0.02 eV at most). 400 eV moved three on Si(100) by about 1%. These values haven't been checked against measurements.", "k_mesh": "1×1", "reaction": "HF(g) → HF(surface, split or whole)", "mean_from_the_starting_surface_eV": {"RPA": -0.71, "RPA+rSE": -0.82}}, "run_times": ["r²SCAN+rVV10 relaxation of the starting surface in our DFT code, with other functionals' single points (120 atoms): 678 s on 16 vCPUs (Intel Xeon).", "r²SCAN+rVV10 relaxations of a gas in our DFT code, with other functionals' single points, 2 runs (2 to 3 atoms): 800 to 1,851 s each on 8 vCPUs (AMD EPYC).", "relaxations with the treatment undone, on the learned potential PET-MAD-S (1.6): 28 s on 16 vCPUs (AMD EPYC 9755).", "HSE06 single points in our DFT code, from r²SCAN+rVV10's states, 2 runs (120 to 122 atoms): 42 to 73 s each on one H100.", "basin hopping on the learned potentials PET-MAD-XS and PET-MAD-S (1.6), 2 runs (122 atoms): 1,205 to 1,275 s each on 16 vCPUs (AMD EPYC, Intel Xeon).", "r²SCAN+rVV10 relaxations of a coverage's candidates in our DFT code, with other functionals' single points (122 atoms): 2,702 s on 16 vCPUs (Intel Xeon).", "relaxations with a learned potential, and not DFT (122 atoms): 1 s on one shared H100.", "r²SCAN+rVV10 relaxations of the surfaces that products leave behind, in our DFT code, with other functionals' single points (119 atoms): 645 s on 16 vCPUs (Intel Xeon 6975P-C).", "the RPA on PBEsol's orbitals, in our DFT code, 2 runs (120 to 122 atoms): 51 to 52 s each on one H100.", "the RPA on PBEsol's orbitals, in our DFT code (2 atoms): 10 s on one H200."]}